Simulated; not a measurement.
{"formula": "MgRhTeO6", "space_group": "P-31c", "property": "electric field gradients and quadrupole couplings", "method": {"name": "r²SCAN", "program": "dft", "known_error": "In our tests on 74 crystals, none a known magnet or with a U, 83 quadrupole couplings lay typically 10% from the measured ones, but small ones can be far off, and in four salts with nearly degenerate d orbitals Fe's Mössbauer splittings were mostly 1.6 to 3 times too large."}, "notes": ["The gradients are for atoms at rest. Vzz is the tensor's principal value of largest size. A coupling is the size of eQVzz/h, for the isotope's tabulated quadrupole moment Q (Stone, IAEA, INDC(NDS)-0833, 2021).", "Spin–orbit coupling is left out, which can move the gradients at and beside Te. In our tests it moved some heavy elements' by next to nothing, and Bi's in Bi₂Se₃ by over half.", "The gradients are those of the magnetic state, whose order, uneven filling of the orbitals or slight distortion can give a site a gradient or an asymmetry that the structure's symmetry forbids. Where it makes a site's atoms differ, the largest is given. An NQR line leaves out the hyperfine field of that order, which would split it.", "The remaining notes are on the crystal's structure and ground state.", "Without a U, r²SCAN can turn an insulating oxide or halide with moments into a metal.", "The magnetic orders were compared without spin–orbit coupling, which is strong on Rh, and can change which is lowest.", "r²SCAN can give a metal moments that are too large, or that the real one lacks, and can choose the wrong order."], "caution": "Some of these results are doubtful; see the notes after them.", "structure": {"cell": {"a": 5.1, "c": 8.914}, "sites": [["Mg", "2b", 0, 0, 0], ["Rh", "2c", "1/3", "2/3", 0.25], ["Te", "2d", "2/3", "1/3", 0.25], ["O", "12i", 0.0068, 0.3519, 0.6329]], "relaxed_in": "r²SCAN", "starting_structure": "a calculated one from the Alexandria database"}, "values": {"sites": {"Mg": {"Vzz_1e21_V_per_m2": -0.06, "asymmetry": 0.03, "Vzz_axis": "along c", "isotope": "25Mg", "quadrupole_coupling_size_MHz": 0.311, "highest_NQR_line_MHz": 0.093}, "Rh": {"Vzz_1e21_V_per_m2": 8.16, "asymmetry": 0.0}, "Te": {"Vzz_1e21_V_per_m2": 5.69, "asymmetry": 0.0}, "O": {"Vzz_1e21_V_per_m2": -11.1, "asymmetry": 0.59, "isotope": "17O", "quadrupole_coupling_size_MHz": 6.86, "highest_NQR_line_MHz": 1.94}}}, "ground_state": {"method": "r²SCAN", "program": "dft", "energy_above_hull_meV_per_atom": 57, "magnetic_order": "ferromagnetic"}, "notes_on_the_results": {"notes": ["Among the atoms of Mg, Vzz lies along 2 different directions.", "At Rh, Te and O, a coarser mesh of k-points may change the gradient by up to a quarter, or by 0.04 × 10²¹ V/m² where it is small."]}, "run_times": {"this_property": ["r²SCAN single point with electric field gradients, 2 runs (18 atoms, spin-polarised): 46 s (432 k-points) and 2.0 min (960 k-points) on 16 vCPUs (AMD EPYC)."]}}